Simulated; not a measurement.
{"formula": "HfZr2Se4", "space_group": "C2/m", "property": "band gap", "method": {"name": "HSE06, without phonons or spin–orbit coupling", "program": "dft", "known_error": "In our tests HSE06 closed several narrow gaps, of up to 0.3 eV, and an optical one of 0.75 eV. A zero can also be false where the real crystal has a lower symmetry."}, "notes": ["The calculation keeps the crystal's symmetry, so it could miss a gap that needs orbitals or charges to order, or atoms to pair."], "structure": {"cell": {"a": 14.317, "b": 3.678, "c": 6.729, "beta": 117.08}, "sites": [["Hf", "2a", 0, 0, 0], ["Zr", "4i", 0.2551, 0, 0.3051], ["Se", "4i", 0.1042, 0, 0.4405], ["Se", "4i", 0.3667, 0, 0.0309]], "relaxed_in": "r²SCAN", "starting_structure": "a calculated one from the Alexandria database"}, "values": {"band_gap_eV": 0.0}, "ground_state": {"method": "r²SCAN", "program": "dft", "energy_above_hull_meV_per_atom": 74, "band_gap_eV": 0.0, "band_gap_with_spin_orbit_eV": 0.0, "magnetic_order": "none"}, "run_times": {"this_property": ["HSE06 single point with band energies (7 atoms, 108 k-points, bands at 10 k-points): 16 s on 16 vCPUs (AMD EPYC)."]}}